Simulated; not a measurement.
{"formula": "Li", "space_group": "Im-3m", "property": "the elastic constants, and the bulk, shear and Young's moduli", "method": {"name": "small strains, starting from the crystal as relaxed in PBEsol", "program": "our DFT code", "run_in": "PBEsol", "as_run": ["Our DFT code strained the relaxed crystal, in PBEsol."], "in_general": "The cell is strained slightly along each independent direction, its atoms are relaxed, and the elastic constants are read from the stresses, in the ground state's own method and magnetic order. The moduli are Hill's means for a dense polycrystal at 0 K. They say how a perfect crystal gives at first, and nothing of when it yields or breaks. Our DFT code, VASP or ABINIT gives the forces and stresses, and our own scripts fit the constants to them. Outside our DFT code they also relax the atoms, and they correct VASP's stress for its cutoff."}, "notes": ["Our DFT code strained the relaxed crystal, in PBEsol."], "caution": "Some of these results are doubtful; see the notes after them.", "values": {"bulk_modulus_in_GPa": 14, "shear_modulus_in_GPa": 4, "Young's_modulus_in_GPa": 12}, "structure": {"cell": {"a": 3.434}, "sites": [["Li", "2a", 0, 0, 0]], "relaxed_in": "PBEsol", "starting_structure": "a measured one from the Crystallography Open Database"}, "notes_on_the_results": {"notes": ["Elastic constants in GPa (atoms relaxed under strains of about 2%): C₁₁ = 14.7, C₁₂ = 13.1, C₄₄ = 11.3.", "A polycrystal, by Hill's mean: bulk modulus 13.7 GPa, shear modulus 4.5 GPa, Young's modulus 12.1 GPa, Poisson's ratio 0.35. The crystal is so anisotropic that the mean is only a rough guide, since Reuss's and Voigt's bounds put the shear modulus between 1.8 and 7.1 GPa."]}, "run_times": {"this_calculation": ["Our DFT code, PBEsol relaxation in a fixed cell for the elastic constants, 2 runs (1 atom, 27×27×27 k-mesh, 1 step): 3 s each on 4 vCPUs (AMD EPYC)."]}}